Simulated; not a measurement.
{"formula": "Fr2NaMnH6", "space_group": "P-3m1", "property": "refractive index and optical absorption", "method": {"name": "r²SCAN by independent particles, moved to HSE06's gap, without excitons, local fields, phonons or spin–orbit coupling", "program": "dft", "known_error": "We have no test on magnets, and in our tests on 54 other crystals with direct gaps over 1.2 eV, it missed the refractive index measured below the gap by 3% on average."}, "notes": ["The onsets share the error of HSE06's gap. In our tests on 44 magnetic insulators of 3d metals, HSE06 missed the measured gap, mostly an edge of absorption, by 0.7 eV on average, and was usually too wide.", "The remaining notes are on the crystal's structure and ground state.", "Nearly all the compounds of Fr from which the hull is built are copies of like elements' compounds, so a missing competing phase is likelier than usual.", "r²SCAN can choose the wrong magnetic order, or give one to a crystal that really has none."], "caution": "Some of these results are doubtful; see the notes after them.", "values": {"refractive_index_at_long_wavelengths": 1.73, "electronic_permittivity": 2.99, "refractive_index_at_589_nm": 1.78, "refractive_index_at_589_nm_by_polarisation": {"across c": 1.79, "along c": 1.76}, "birefringence_at_long_wavelengths": 0.02, "birefringence_at_589_nm": 0.03, "abbe_number": null, "onset_of_direct_absorption_at_1_per_μm_eV": 2.56, "onset_above_band_gap_eV": 0.1, "onset_of_direct_absorption_at_10_per_μm_eV": 5.56, "direct_absorption_at_589_nm_per_μm": 0, "efficiency_of_an_ideal_solar_cell_0.5_μm_thick_by_direct_absorption_percent": 8.5}, "structure": {"cell": {"a": 6.37, "c": 5.555}, "sites": [["Fr", "2d", "1/3", "2/3", 0.2764], ["Na", "1a", 0, 0, 0], ["Mn", "1b", 0, 0, 0.5], ["H", "6i", 0.125, 0.875, 0.6726]], "relaxed_in": "r²SCAN", "starting_structure": "a guess, made by putting other elements into another crystal's structure, with its cell estimated from like compounds, by learned potentials and a fit to DFT's volumes"}, "ground_state": {"method": "r²SCAN", "program": "dft", "energy_above_hull_meV_per_atom": 4, "magnetic_order": "antiferromagnetic"}, "notes_on_the_results": {"notes": ["Every transition is moved up by 1.62 eV, which makes the least direct gap 2.49 eV, as in HSE06. The band gap in HSE06 is 2.46 eV, and without phonons nothing is absorbed between the two.", "The transition across r²SCAN's least direct gap is forbidden or nearly so: its Kane energy 2|p|²/m is under 0.01 eV. No transition at that point up to 3.0 eV higher has a mean Kane energy of 1 eV.", "Some polarisation reaches 1 per μm at 2.55 eV, and at 2.85 eV all of them do, a spread of 0.30 eV. By axis, it is first reached at 2.55 eV across c and 2.85 eV along c. In between, the strongest absorption falls back to 1.5 per μm, at 2.74 eV.", "Up to 9 eV, the mean ε₂, smoothed by 0.1 eV, has peaks of 0.22 at 2.9 eV, 0.23 at 3.5 eV and 5.8 at 6.6 eV.", "The mean index rises by 0.0925 from 656 to 486 nm, for an Abbe number of 8.4, which doesn't count, since the crystal absorbs at or near those wavelengths.", "Sunlight (AM1.5G) offers 6.7 mA/cm² above the band gap of 2.46 eV, of which a film 500 nm thick on a mirror, with no reflection at its front, absorbs 4.3. With only the radiative loss of a perfect absorber with that gap, a film's efficiency would be 8.5%. That is as uncertain as the absorption near the edge.", "The shift exceeds the gap that it corrects, so the strength of the absorption near the edge is uncertain. Where that absorption is strong, the index is uncertain too, even at long wavelengths. In a magnet one shift for all transitions is crude, and those within an ion's own shell, which colour many such crystals, are missing.", "The remaining notes are on the crystal's structure and ground state.", "Without a U, the gap in r²SCAN of a compound with moments on an open d shell can be several times too narrow."]}, "run_times": {"this_property": ["HSE06 single point with band energies (20 atoms, 18 k-points, bands at 2 k-points, spin-polarised): 15 s on 32 vCPUs (AMD EPYC).", "r²SCAN single point with independent-particle optics, 2 runs (20 atoms, 144 k-points, spin-polarised): 26 s (1 k-point for the optics, 38 empty bands) and 5.8 min (86 empty bands, k·p interpolation between the k-points) on 16 vCPUs.", "Together these used 1.8 vCPU-hours."]}}